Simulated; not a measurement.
{"formula": "Sr2AgIn3", "space_group": "Cm", "property": "relaxed structure and formation energy", "method": {"name": "r²SCAN", "program": "dft", "known_error": "On alloys and other crystals with few anions or none in our tests, it missed measured formation enthalpies by 0.05 eV per atom and volumes by 1.5% on average. Its competing phases and elements may have used one too. Put on one zero, their energies agreed within 0.13 meV per atom in nine of ten, but about one magnetic run in fifty ended in another state."}, "notes": ["A learned potential took the relaxation's first steps, and DFT finished it. No distortion of lower symmetry was looked for, except any that an order of spins or orbitals brings, so the crystal may be unstable against one.", "The hull is built from a list of measured and predicted phases of these elements, in the same method. Most of those were relaxed by a learned potential and then loosely by DFT, which in a few left the potential's cell as it was.", "In our tests the cohesive energies of 22 transition metals missed by 0.4 eV per atom on average, and a compound carries its elements' errors in proportion.", "The states at the Fermi level are averaged over about 0.1 eV.", "A label such as Sr1 counts that element's sites, in the structure's order.", "Our list of phases has no other structure of this formula, so none was compared."], "values": {"formation_energy_eV_per_atom": -0.532, "energy_above_hull_meV_per_atom": 9, "cohesive_energy_eV_per_atom": 2.81, "band_gap_eV": 0.0, "states_at_fermi_level_per_eV_per_atom": 0.5, "unenhanced_sommerfeld_coefficient_mJ_per_K2_per_mol_of_atoms": 1.18, "density_g_per_cm3": 6.06, "volume_Å3_per_atom": 28.68, "magnetic_order": "none", "dimensions_of_bonding": 3, "is_polar": true, "nearest_neighbours_Å": {"Ag–In": 2.85, "In–In": 2.95, "Sr–In": 3.39}, "neighbours": {"Sr1": "9 In at 3.39 to 3.64 Å, 3 Ag (2 at 3.62 and 1 at 3.68 Å) and 2 Sr at 4.04 and 4.12 Å", "Sr2": "9 In at 3.43 to 3.77 Å, 3 Ag (2 at 3.43 and 1 at 3.48 Å) and 2 Sr at 4.04 and 4.12 Å", "Ag": "4 In (2 at 2.85, 1 at 2.92 and 1 at 3.11 Å) and 6 Sr at 3.43 to 3.68 Å", "In1": "3 In (2 at 2.95 and 1 at 3.02 Å), 1 Ag at 3.11 Å and 6 Sr (2 at 3.43, 1 at 3.59 and 3 at 3.64 Å)", "In2": "1 Ag at 2.92 Å, 3 In (2 at 2.95 and 1 at 3.13 Å) and 6 Sr at 3.39 to 3.77 Å", "In3": "2 Ag at 2.85 Å, 2 In at 3.02 and 3.13 Å and 6 Sr at 3.48 to 3.67 Å"}, "lowest_mixture_of_other_formulas": [{"formula": "SrIn2", "space_group": "P6_3/mmc", "share_of_atoms": 0.5, "formation_energy_eV_per_atom": -0.621, "structure_is_from": "the Materials Project"}, {"formula": "SrAgIn", "space_group": "Imm2", "share_of_atoms": 0.5, "formation_energy_eV_per_atom": -0.459, "structure_is_from": "OQMD"}], "energy_above_that_mixture_meV_per_atom": 9}, "structure": {"cell": {"a": 11.721, "b": 4.943, "c": 8.017, "beta": 132.19}, "sites": [["Sr", "2a", 0, 0, 0], ["Sr", "2a", 0.0885, 0, 0.5923], ["Ag", "2a", 0.3786, 0, 0.5782], ["In", "2a", 0.3838, 0, 0.1954], ["In", "2a", 0.6992, 0, 1.0032], ["In", "2a", 0.7161, 0, 0.4092]], "relaxed_in": "r²SCAN", "before_relaxation": {"source": "a calculated one from the Alexandria database", "space_group": "Cm", "cell": {"a": 11.741, "b": 5.015, "c": 7.999, "beta": 131.89}, "sites": [["Sr", "2a", 0, 0, 0], ["Sr", "2a", 0.0872, 0, 0.5892], ["Ag", "2a", 0.3767, 0, 0.5772], ["In", "2a", 0.3821, 0, 0.1921], ["In", "2a", 0.697, 0, 0.997], ["In", "2a", 0.7162, 0, 0.4092]]}}, "notes_on_the_results": {"notes": ["The formation energy is relative to fcc Sr (ferromagnetic in r²SCAN, unlike the real metal; the moments lower it by about 8 meV per atom), fcc Ag and tetragonal In.", "The relaxed crystal is itself among the listed phases, one from Alexandria.", "No moments survive from a start with parallel spins."]}, "run_times": {"relaxation_and_ground_state": ["The learned potential PET-MAD, first guess at the structure, which DFT may not use (6 atoms): 18 s on 4 vCPUs (AMD EPYC).", "r²SCAN single point, 4 runs (6 atoms): from 10 s (60 k-points, spin-polarised) to 22 s (540 k-points) on 4 vCPUs, summing to 60 s.", "r²SCAN relaxation (6 atoms, 256 k-points, 5 steps): 44 s on 4 vCPUs (Intel Xeon Platinum 8259CL).", "r²SCAN single point with band energies (6 atoms, 288 k-points, bands at 362 k-points): 42 s on 16 vCPUs (Intel Xeon).", "Together these used 19 vCPU-minutes."]}}